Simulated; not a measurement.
{"formula": "La8As3P3N", "space_group": "R-3m", "property": "magnetic moments under pressure", "method": {"name": "r²SCAN+rVV10, from cells of slightly less and more volume with the shape and atoms relaxed, at 0 K", "program": "dft", "known_error": "In our tests of r²SCAN on three strongly magnetic metals, the net moment's fall with pressure was within 12% of the measured one in two of them, but three times too small in YFe₂, and in 29 crystals whose d ln m/d ln V was 1 or more, another meta-GGA found no magnetic order in half, and typically differed by a factor of two in the rest."}, "notes": ["The remaining notes are on the crystal's structure and ground state.", "r²SCAN+rVV10 can give a metal moments that are too large, or that the real one lacks, and can choose the wrong order."], "caution": "The crystal's structure or ground state is in some doubt; see the notes after the results.", "values": {"log_moment_slope_with_log_volume": 0.63, "hydrostatic_bulk_modulus_GPa": 72.1}, "structure": {"cell": {"a": 8.471, "c": 20.937}, "sites": [["La", "6c", 0, 0, 0.2519], ["La", "18h", 0.1537, 0.8463, 0.0748], ["As", "9d", 0.5, 0, 0.5], ["P", "9e", 0.5, 0, 0], ["N", "3a", 0, 0, 0]], "relaxed_in": "r²SCAN+rVV10", "starting_structure": "a calculated one from the Alexandria database"}, "ground_state": {"method": "r²SCAN+rVV10", "program": "dft", "energy_above_hull_meV_per_atom": 70, "magnetic_order": "ferromagnetic", "kind_of_order_is_decided_in_this_method": false}, "notes_on_the_results": {"notes": ["With 2% less and more volume (steps of 0.02 in ln V), and the shape and atoms relaxed, in the same magnetic order, the pressure changes by +1.50 and −1.38 GPa, which is a bulk modulus of 72.1 GPa. Each 1% of volume changes a by 0.34% and c by 0.32%.", "The integral of the spin density's size, which is 0.09 μB per atom, changes by −1.18% when squeezed and by +1.35% when stretched, so d ln m/d ln V is 0.63. The net moment changes by −0.015 and +0.015 μB per formula unit.", "The remaining notes are on the crystal's structure and ground state.", "The magnetic order is undecided, since a rougher run with opposed spins, which are slight within the atomic spheres, ended near or below parallel spins and wasn't followed up."]}, "run_times": {"this_property": ["r²SCAN+rVV10 relaxation in a fixed cell, 5 runs (15 atoms, 6×6×6 k-mesh, spin-polarised): from 15 s (1 step) to 88 s (3 steps) on 16 vCPUs, summing to 4.6 min."]}}